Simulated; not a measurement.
{"formula": "CdZn2O3", "space_group": "Cc", "property": "relaxed structure and formation energy", "method": {"name": "r²SCAN", "program": "dft", "known_error": "On oxides and halides in our tests, it missed measured formation enthalpies by 0.07 eV per atom and volumes by 1% on average. Its competing phases and elements may have used one too. Put on one zero, their energies agreed within 0.13 meV per atom in nine of ten, but about one magnetic run in fifty ended in another state."}, "notes": ["A learned potential took the relaxation's first steps, and DFT finished it. No distortion of lower symmetry was looked for, except any that an order of spins or orbitals brings, so the crystal may be unstable against one.", "The hull is built from a list of measured and predicted phases of these elements, in the same method. Most of those were relaxed by a learned potential and then loosely by DFT, which in a few left the potential's cell as it was.", "A label such as Zn1 counts that element's sites, in the structure's order.", "The formation energy is relative to hcp Cd, hcp Zn and O₂ molecules.", "Our list of phases has no other structure of this formula, so none was compared.", "The gap of an oxide of Zn, Cd, In or tetravalent Sn in r²SCAN is often half the real one."], "caution": "Some of these results are doubtful; see the notes after them.", "structure": {"cell": {"a": 5.761, "b": 10.081, "c": 5.713, "beta": 108.58}, "sites": [["Cd", "4a", 0, 0.0876, 0], ["Zn", "4a", 0.0004, 0.4176, 0.0068], ["Zn", "4a", 0.0017, 0.2558, 0.508], ["O", "4a", 0.0987, 0.4189, 0.3716], ["O", "4a", 0.1405, 0.2671, 0.8741], ["O", "4a", 0.1429, 0.0986, 0.403]], "relaxed_in": "r²SCAN", "before_relaxation": {"source": "a calculated one from the Alexandria database", "space_group": "Cc", "cell": {"a": 5.862, "b": 10.234, "c": 5.823, "beta": 108.75}, "sites": [["Cd", "4a", 0, 0.0874, 0], ["Zn", "4a", 0.0005, 0.4175, 0.0054], ["Zn", "4a", 0.0016, 0.2554, 0.5064], ["O", "4a", 0.0991, 0.4188, 0.3701], ["O", "4a", 0.1396, 0.2665, 0.8725], ["O", "4a", 0.1428, 0.0982, 0.4015]]}}, "values": {"formation_energy_eV_per_atom": -1.463, "energy_above_hull_meV_per_atom": 47, "cohesive_energy_eV_per_atom": 3.55, "band_gap_eV": 0.57, "gap_is_direct": true, "least_direct_gap_eV": 0.57, "density_g_per_cm3": 6.15, "volume_Å3_per_atom": 13.1, "magnetic_order": "none", "dimensions_of_bonding": 3, "is_polar": true, "nearest_neighbours_Å": {"Zn–O": 1.96, "Cd–O": 2.19}, "neighbours": {"Cd": "4 O at 2.19 Å [CdO₄ tetrahedron, angles 104 to 115°]", "Zn1": "4 O (1 at 1.96 and 3 at 1.98 Å) [ZnO₄ tetrahedron, angles 104 to 113°]", "Zn2": "4 O (1 at 1.96, 1 at 1.98 and 2 at 1.99 Å) [ZnO₄ tetrahedron, angles 106 to 116°]", "O1": "3 Zn at 1.98 Å and 1 Cd at 2.19 Å", "O2": "3 Zn (1 at 1.98 and 2 at 1.99 Å) and 1 Cd at 2.19 Å", "O3": "2 Zn at 1.96 Å (118° apart) and 2 Cd at 2.19 Å"}, "shortest_distances_of_other_pairs_Å": {"Cd–Zn": 3.28, "Zn–Zn": 3.29, "Cd–Cd": 3.36}, "lowest_mixture_of_other_formulas": [{"formula": "ZnO", "space_group": "P6_3mc", "share_of_atoms": 0.667, "formation_energy_eV_per_atom": -1.636, "structure_is_from": "the Materials Project"}, {"formula": "CdO", "space_group": "Fm-3m", "share_of_atoms": 0.333, "formation_energy_eV_per_atom": -1.257, "structure_is_from": "the Materials Project"}], "energy_above_that_mixture_meV_per_atom": 47}, "notes_on_the_results": {"notes": ["With a gap as narrow as this crystal's, r²SCAN can put the wrong valley lowest, as it does in Ge.", "Through its 4 O, Cd shares corners with 2 Cd (Cd–O–Cd 100°) and 10 Zn. Through its 4 O, each Zn shares corners with 5 Cd and 7 Zn (Zn–O–Zn 112 to 118°).", "The relaxed crystal is itself among the listed phases, one from Alexandria.", "No moments survive from a start with parallel spins.", "The band gap is direct, at Γ."]}, "run_times": {"relaxation_and_ground_state": ["The learned potential PET-MAD, first guess at the structure, which DFT may not use (12 atoms): 14 s on 4 vCPUs (AMD EPYC).", "r²SCAN single point, 3 runs (12 atoms): from 20 s (4×4×4 k-mesh, spin-polarised) to 35 s (294 k-points) on 4 vCPUs, summing to 86 s.", "r²SCAN relaxation (12 atoms, 5×5×5 k-mesh, 4 steps): 81 s on 4 vCPUs (Intel Xeon).", "r²SCAN single point with band energies (12 atoms, 135 k-points, bands at 222 k-points): 18 s on 16 vCPUs (AMD EPYC).", "r²SCAN single point with band energies (12 atoms, 135 k-points, bands at 5 k-points): 20 s on 4 vCPUs (AMD EPYC).", "Together these used 18 vCPU-minutes."]}}